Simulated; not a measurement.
{"formula": "Mg2Pd2Pt4B", "space_group": "I4/mmm", "property": "orbital make-up of the electronic states", "method": {"name": "r²SCAN, with Löwdin's projections of the states", "program": "our DFT code", "known_error": "In our tests on 61 crystals, our DFT code and VASP agreed within 0.05 eV on a centre and 1 point on a share nine times in ten, but another choice of orbitals often changes a share by 10 to 60% of itself, and typically moves a centre by 0.1 eV, or by 0.3 for an early metal's d and 0.7 for a metal's p."}, "notes": ["Our DFT code projects the states on free atoms' orbitals, made orthogonal by Löwdin's method, and our own script averages over energy, so counts and shares are approximate.", "A shell's centre is the mean energy of the middle 80% of its filled states, over all its element's atoms, and its marks are the means around their 10% and 90% points. Its count includes its share of the bonds, so a formally empty shell has one too.", "Energies are from the Fermi level, and states are counted down to −12 eV, or −17 for B 2p. A shell may have gaps between its marks, so its centre is a mean and needn't be a level. Weight in a distant band can pull a mark far out, and the centre too.", "Densities of states are of both spins, and are converged to about 5%, except beside narrow peaks and in dips. Those at the Fermi level are averaged over about 0.1 eV, so beside a steep edge they take in its tail.", "The rest of the states lies in shells that aren't named, such as most elements' outer s, or in no orbital, as between the atoms. Most metals' empty p shells aren't projected on, so their neighbours' counts and shares take in part of that weight.", "These states are calculated without spin–orbit coupling, which would split Pt 5d."], "values": {"filled_shells": {"Pd 4d": {"electrons_per_atom": 9.4, "centre_eV": -2.8, "lower_mark_eV": -5.1, "upper_mark_eV": -0.9}, "Pt 5d": {"electrons_per_atom": 9.1, "centre_eV": -3.13, "lower_mark_eV": -5.5, "upper_mark_eV": -0.9}, "B 2p": {"electrons_per_atom": 2.5, "centre_eV": -5.36, "lower_mark_eV": -7.2, "upper_mark_eV": -1.3}}, "states_at_the_fermi_level_per_eV_per_atom": 0.38, "mean_states_per_eV_per_atom_in_ranges_from_the_fermi_level": {"−1.5 to 0 eV": 0.86, "−0.3 to 0 eV": 0.8, "0 to 0.3 eV": 0.22, "0 to 1.5 eV": 0.19}, "shares_at_the_fermi_level_percent": {"Pt 5d": 53, "Pd 4d": 25, "B 2p": 4, "the rest": 19}, "states_at_the_fermi_level_per_eV_per_atom_of_its_element": {"Pd 4d": 0.43, "Pt 5d": 0.46, "B 2p": 0.12}}, "structure": {"cell": {"a": 5.659, "c": 8.211}, "sites": [["Mg", "4d", 0, 0.5, 0.25], ["Pd", "4e", 0, 0, 0.2559], ["Pt", "8h", 0.2581, 0.2581, 0], ["B", "2a", 0, 0, 0]], "relaxed_in": "r²SCAN", "starting_structure": "a calculated one from the Alexandria database"}, "ground_state": {"method": "r²SCAN", "program": "our DFT code", "energy_above_hull_meV_per_atom": 0, "magnetic_order": "none"}, "notes_on_the_results": {"notes": ["Within 1.5 eV of the Fermi level the density of states, per eV and atom and averaged over about 0.1 eV, is highest (1.80) at the lower end of that range. Within 1.5 eV of the Fermi level it is lowest (0.085) at +0.60 eV."]}, "run_times": {"this_property": ["Our DFT code, r²SCAN single point with density of states (9 atoms, 9×9×9 k-mesh, 16×16×16 k-mesh for the density of states): 24 s on 16 vCPUs (AMD EPYC)."]}}